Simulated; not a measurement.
{"material": "amorphous Si₅₁Ta₃₁Hf₁₈ oxide", "family": "optical oxide films and glasses", "design": {"base": "Si", "second": "Ta", "second_percent": 31, "third": "Hf", "third_percent": 18, "fourth": null, "fourth_percent": 0}, "nominal_atomic_percent": {"Hf": 5.71, "O": 68.3, "Si": 16.16, "Ta": 9.83}, "method": "One cell of this glass, which learned potentials quenched from the melt and DFT then relaxed. One cell's values scatter about the glass's. Springs kept the hot anions from pairing. So fast a quench leaves more disorder than a real glass has, and the composition may really crystallise or unmix. VASP then calculated the cells in r²SCAN+rVV10 at one k-point, without spin. A learned potential proposes how the ions follow a strain or a field, and directions in which it slides are pinned. That can leave one cell's modulus a fifth too high. The moduli are Voigt's averages, an upper bound. Neighbours are counted within 1.32 times the cation's usual distance to its three nearest anions, and their means are over the cations. The mean bond length averages each kind of bond's median. The formation energy is from the elements' crystals and molecules, with no correction. The electrons' responses are plain r²SCAN's. The spectrum is of independent electrons on a finer mesh, with the empty bands raised by HSE06's shift. Tauc's line is fitted where α is 30,000 to 200,000 per cm, and no gap is given where it ends well below the cells' lowest transitions. The index is at 633 nm, from ε∞ in a finite field, with that spectrum's dispersion.", "check_against_measurements": {"summary": "Against measurements on dense films and bulk glasses of oxides and oxynitrides, this method's mean error, and its root-mean-square error in a change, were: density 1% low and 5% (45 cases); Young's modulus 18% low and 21% (29 cases); index 1% high and 3% (34 cases); dielectric constant κ 3% low and 37% (76 cases); Tauc gap 13% low and 23% (31 cases, and 1 with no value). Over amorphous materials of all sorts, they were 1% high and 2% for 50 bond lengths, and 1% high and 13% for 53 coordination numbers. No formation energy or thermal conductivity was compared.", "properties": {"density": {"bar": "met", "least_change_taken_as_resolved": "12%"}, "Young's modulus": {"bar": "missed, with an error in a change of 21% (23% among films), against a bar of 11% and 64% for predicting no change", "least_change_taken_as_resolved": "26%"}, "refractive index": {"bar": "missed, with an error in a change of 4.1% among films, against a bar of 3.5% and 19% for predicting no change", "least_change_taken_as_resolved": "7%"}, "dielectric constant κ": {"bar": "missed, with an error in a change of 37% (45% among films), against a bar of 15% and 90% for predicting no change", "least_change_taken_as_resolved": "57%"}, "Tauc gap": {"bar": "missed, with an error in a change of 23%, against a bar of 9% and 39% for predicting no change", "least_change_taken_as_resolved": "26%"}, "mean bond length": {"bar": "missed, with an error in a change of 2.7% among films, against a bar of 2% and 22% for predicting no change", "least_change_taken_as_resolved": "4%"}, "mean coordination number": {"bar": "missed, with an error in a change of 13% (15% among films), against a bar of 10% and 69% for predicting no change", "least_change_taken_as_resolved": "17%"}}}, "atoms_in_the_cell": {"Hf": 6, "O": 69, "Si": 16, "Ta": 10}, "density_g_per_cm3": 4.865, "youngs_modulus_gpa": 66.413, "mean_coordination": 4.656, "mean_bond_length_angstrom": 1.818, "formation_energy_ev_per_atom": -3.089, "bulk_modulus_gpa": 43.688, "shear_modulus_gpa": 26.637, "failures": [], "structure_from_the_learned_potential": {"cubic_cell_side_angstrom": 11.548, "positions_angstrom": {"Hf": [[10.185, 4.7, 5.137], [2.422, 7.95, 0.066], [8.6, 5.471, 0.2], [4.179, 11.456, 8.3], [5.655, 0.34, 5.07], [3.517, 2.077, 2.8]], "O": [[0.275, 7.575, 6.002], [2.037, 8.936, 4.049], [11.375, 7.397, 8.589], [0.623, 4.754, 5.066], [5.416, 4.564, 5.339], [7.686, 8.721, 2.305], [5.894, 0.007, 7.022], [7.048, 6.606, 3.693], [7.744, 10.225, 8.043], [7.388, 3.465, 3.112], [2.565, 3.953, 11.068], [3.356, 7.755, 9.895], [0.563, 7.484, 0.422], [2.345, 3.277, 6.631], [5.321, 3.522, 10.053], [1.317, 5.587, 7.456], [0.36, 6.947, 2.99], [2.123, 0.858, 10.966], [7.327, 11.131, 4.09], [2.342, 2.028, 4.357], [3.078, 9.239, 1.561], [9.902, 6.148, 10.394], [4.305, 10.96, 10.416], [5.226, 7.959, 2.351], [8.952, 3.725, 1.004], [4.587, 10.458, 4.019], [8.087, 8.707, 4.963], [9.458, 6.544, 4.929], [10.131, 1.015, 0.137], [10.485, 9.453, 4.005], [3.016, 5.601, 5.534], [7.022, 9.538, 10.531], [3.609, 0.793, 6.309], [0.879, 1.182, 6.449], [7.743, 4.445, 10.27], [6.886, 7.702, 8.681], [4.403, 9.464, 8.04], [0.758, 4.985, 1.244], [4.273, 1.609, 0.579], [2.683, 0.37, 2.194], [9.334, 0.872, 6.973], [4.45, 7.732, 4.779], [7.242, 2.542, 8.388], [2.187, 11.069, 8.615], [7.047, 1.74, 5.788], [5.179, 1.965, 3.954], [11.399, 11.145, 9.893], [1.909, 10.005, 11.109], [9.927, 6.281, 1.527], [8.978, 6.359, 7.925], [6.941, 6.708, 6.23], [7.544, 0.52, 0.522], [3.023, 6.236, 0.872], [5.157, 10.738, 1.131], [9.995, 3.778, 3.478], [6.513, 5.061, 8.126], [6.156, 0.483, 9.433], [10.914, 1.967, 9.193], [3.607, 1.81, 8.928], [8.803, 0.467, 9.508], [9.343, 10.721, 1.938], [4.424, 6.851, 7.592], [8.206, 4.227, 5.629], [3.038, 3.829, 2.077], [2.179, 8.125, 7.602], [10.551, 3.502, 6.769], [9.217, 8.526, 9.447], [9.059, 1.584, 2.479], [7.052, 6.476, 1.004]], "Si": [[8.886, 3.183, 2.482], [9.017, 0.582, 1.228], [7.354, 6.407, 7.833], [7.724, 9.046, 9.115], [9.89, 7.082, 9.127], [2.354, 1.772, 5.942], [6.724, 3.84, 9.235], [1.784, 4.717, 6.152], [7.96, 7.115, 4.948], [2.349, 4.768, 0.955], [0.921, 7.158, 7.458], [6.74, 7.383, 2.266], [3.628, 8.115, 8.352], [11.496, 6.388, 1.451], [1.467, 11.19, 10.021], [10.259, 0.739, 10.108]], "Ta": [[0.318, 8.251, 4.272], [3.91, 8.939, 3.331], [3.29, 11.141, 0.605], [6.799, 3.36, 4.885], [10.873, 1.824, 7.32], [3.763, 2.583, 10.561], [8.547, 9.889, 3.481], [4.71, 6.262, 5.857], [6.211, 11.098, 11.123], [7.561, 0.667, 7.96]]}}, "structure_relaxed_by_dft": {"cubic_cell_side_angstrom": 11.481, "positions_angstrom": {"Hf": [[10.155, 4.7, 5.119], [2.34, 7.924, 0.077], [8.532, 5.371, 0.225], [4.196, 11.395, 8.22], [5.615, 0.346, 5.004], [3.504, 2.092, 2.738]], "O": [[0.229, 7.52, 6.019], [2.012, 8.85, 4.05], [11.366, 7.337, 8.626], [0.659, 4.747, 5.026], [5.402, 4.534, 5.319], [7.594, 8.616, 2.279], [5.903, 11.405, 6.925], [6.949, 6.533, 3.704], [7.761, 10.157, 8.01], [7.416, 3.431, 3.07], [2.477, 3.932, 10.972], [3.314, 7.722, 9.864], [0.477, 7.481, 0.454], [2.405, 3.282, 6.575], [5.228, 3.455, 9.989], [1.353, 5.551, 7.432], [0.308, 6.892, 3.008], [2.094, 0.894, 10.853], [7.271, 11.096, 3.998], [2.351, 2.034, 4.307], [3.017, 9.197, 1.556], [9.851, 6.058, 10.383], [4.266, 10.995, 10.361], [5.119, 7.844, 2.32], [9.019, 3.641, 0.994], [4.519, 10.435, 3.958], [7.971, 8.685, 4.92], [9.406, 6.545, 4.881], [10.112, 1.001, 0.13], [10.395, 9.431, 3.988], [3.033, 5.63, 5.48], [6.999, 9.514, 10.507], [3.651, 0.803, 6.238], [0.921, 1.184, 6.411], [7.666, 4.337, 10.246], [6.872, 7.651, 8.685], [4.437, 9.403, 8.038], [0.675, 4.96, 1.219], [4.229, 1.609, 0.595], [2.598, 0.404, 2.161], [9.318, 0.869, 6.891], [4.494, 7.774, 4.82], [7.156, 2.511, 8.306], [2.203, 10.977, 8.517], [7.019, 1.718, 5.762], [5.178, 1.984, 3.885], [11.326, 11.092, 9.756], [1.872, 9.972, 11.026], [9.777, 6.251, 1.585], [8.966, 6.316, 7.914], [6.931, 6.67, 6.231], [7.493, 0.601, 0.517], [2.941, 6.214, 0.857], [5.108, 10.652, 1.125], [10.016, 3.717, 3.488], [6.475, 5.026, 8.108], [6.12, 0.443, 9.318], [10.894, 2.004, 9.143], [3.542, 1.805, 8.805], [8.746, 0.53, 9.437], [9.248, 10.58, 1.817], [4.426, 6.791, 7.594], [8.182, 4.207, 5.587], [2.976, 3.833, 2.055], [2.195, 8.094, 7.544], [10.524, 3.525, 6.751], [9.198, 8.467, 9.464], [9.084, 1.512, 2.498], [6.955, 6.339, 1.016]], "Si": [[8.923, 3.116, 2.481], [8.982, 0.563, 1.202], [7.339, 6.36, 7.829], [7.712, 8.998, 9.107], [9.87, 7.023, 9.136], [2.383, 1.78, 5.89], [6.635, 3.778, 9.194], [1.827, 4.719, 6.106], [7.895, 7.089, 4.92], [2.266, 4.748, 0.927], [0.935, 7.118, 7.445], [6.643, 7.282, 2.254], [3.627, 8.068, 8.327], [11.35, 6.362, 1.47], [1.461, 11.136, 9.908], [10.211, 0.771, 10.026]], "Ta": [[0.27, 8.204, 4.284], [3.861, 8.874, 3.334], [3.246, 11.071, 0.618], [6.772, 3.334, 4.831], [10.847, 1.834, 7.272], [3.639, 2.521, 10.478], [8.472, 9.822, 3.414], [4.742, 6.255, 5.846], [6.172, 11.081, 11.063], [7.538, 0.659, 7.851]]}}, "run_times": ["melt and quench on the learned potential PET-MAD-S 1.6 (with VASP's single points, to correct its pressure), 4 runs (98 to 101 atoms): 5,416 to 7,381 s each on 4 vCPUs (AMD EPYC, Intel Xeon).", "r²SCAN+rVV10 relaxation in VASP, 6 runs (98 to 104 atoms): 418 to 1,033 s each on 16 vCPUs (AMD EPYC, Intel Xeon).", "r²SCAN response to a field in VASP, 4 runs (98 to 104 atoms): 1,715 to 2,877 s each on 16 vCPUs (AMD EPYC).", "r²SCAN+rVV10 force constants in VASP, 4 runs (98 to 104 atoms): 538 to 915 s each on 16 vCPUs (AMD EPYC, Intel Xeon).", "r²SCAN+rVV10 elastic constants in VASP, 6 runs (98 to 104 atoms): 867 to 1,376 s each on 16 vCPUs (AMD EPYC, Intel Xeon).", "HSE06 levels in VASP, 4 runs (98 to 104 atoms): 210 to 261 s each on 16 vCPUs (AMD EPYC, Intel Xeon).", "r²SCAN optical spectrum in VASP, 4 runs (98 to 104 atoms): 543 to 1,136 s each on 16 vCPUs (AMD EPYC, Intel Xeon).", "r²SCAN response to a field in VASP (again, by damped steps, as the Born charges had missed their sum rule), 2 runs (98 to 101 atoms): 1,416 to 3,328 s each on 16 vCPUs (AMD EPYC, Intel Xeon).", "melt and quench on the learned potential PET-MAD-S 1.6, 2 runs (104 atoms): 4,682 to 4,737 s each on 4 vCPUs (Intel Xeon)."]}